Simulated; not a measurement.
{"formula": "LaCr4Al8", "space_group": "I4/mmm", "property": "magnetic ground state among collinear orders", "method": {"name": "r²SCAN", "program": "dft", "known_error": "On metals of V to Ni other than oxides and halides in our tests, it told rightly whether a magnet has a net moment or is an antiferromagnet in 82 of 96, made strong magnets' net moments 14% too large on average, and gave moments to 13 of 22 that have no magnetic order."}, "notes": ["The moments are spins alone, and a site's is that within a sphere whose radius is about 0.4 of its atom's shortest bond.", "r²SCAN puts the magnetic metals Cr, Fe and Co too low in energy beside many of their compounds, so one that has been made can seem unstable, most of all where that element is among its competing phases.", "r²SCAN can give a metal moments that are too large, or that the real one lacks, and can choose the wrong order."], "caution": "Some of these results are doubtful; see the notes after them.", "structure": {"cell": {"a": 9.152, "c": 5.231}, "sites": [["La", "2a", 0, 0, 0], ["Cr", "8f", 0.25, 0.25, 0.25], ["Al", "8i", 0.3518, 0, 0], ["Al", "8j", 0.2708, 0.5, 0]], "relaxed_in": "r²SCAN", "starting_structure": "a calculated one from the Materials Project"}, "values": {"magnetic_order": "antiferromagnetic", "kind_of_order_is_decided_in_this_method": true, "net_moment_μB_per_formula_unit": 0.0, "site_moments_μB": {"Cr": [3.02, -3.02]}, "list_of_orders": [{"order": "the ground state's order (spins opposed in all of the Cr–Cr pairs at 2.62 Å and none at 4.58 Å)", "energy_meV_per_magnetic_atom": -472}, {"order": "spins opposed in all of the Cr–Cr pairs at 2.62 Å and half at 4.58 Å", "energy_meV_per_magnetic_atom": -281}, {"order": "spins opposed in all of the Cr–Cr pairs at 2.62 Å and all at 4.58 Å", "energy_meV_per_magnetic_atom": -168}, {"order": "spins opposed in half of the Cr–Cr pairs at 2.62 Å and half at 4.58 Å", "energy_meV_per_magnetic_atom": -124}, {"order": "parallel spins", "energy_meV_per_magnetic_atom": 0}]}, "ground_state": {"method": "r²SCAN", "program": "dft", "energy_above_hull_meV_per_atom": 9}, "notes_on_the_results": {"notes": ["By their coarse meshes of k-points, the list's energies can be several meV off.", "Spins are opposed in all of the Cr–Cr pairs at 2.62 Å. The spins form alternating (001) layers, 2.6 Å apart.", "This is the lowest state found from 22 collinear starts. The list's distances and energies, per Cr, are from rougher runs with fewer k-points, on one structure close to the final one. With the two compared states relaxed and with the full k-points, this state lies 403 meV per Cr below parallel spins. The list leaves out further states, from +40 up."]}}